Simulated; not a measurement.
{"material": "amorphous SiO₂/largely crystalline HfO₂ with an oxide layer of 75% Sn and 25% Sr", "family": "dipole layers between amorphous silica and largely crystalline hafnia", "design": {"dopant": "Sr", "codopant": "Sn", "share": 75}, "added_cations_1e14_per_cm2": {"Sn": 5.44, "Sr": 1.81}, "method": "Learned potentials made this structure. NEP89 quenched the two films, and PET-MAD relaxed them, and then, with every mass set to 25 u, melted the middle of the stack at 5000 K, held it at 3200 K for 4.5 ps, cooled it to 1400 K in 9 ps and then to 100 K, and relaxed it. r²SCAN at 500 eV (PAW, Γ point, dipole correction) then relaxed it for up to 12 steps, towards 0.12 eV/Å. Atoms tagged 0 stayed where the potentials put them, and those tagged 2 moved as one body. The undoped stacks' and crystalline oxides' values were calculated beforehand in the DFT code, with the same PAW files. A threshold shift is the vacuum step of a blank, which is the same stack with a layer of HfO₂, less this stack's.", "check_against_measurements": "This method missed its check: for six elements, differences between mean shifts were 0.32 V off, where 0.25 was allowed and predicting no change gives 0.44. That supports a large change's direction, and not its size. The other quantities are unchecked. No measured shift was compared for Sn. Measured with Sr alone, in other stacks: the most negative of five caps of unknown dose (Kirsch et al., Applied Physics Letters, 2008), whose shifts were 0.25 to 0.6 V in size (Sivasubramani et al., VLSI Symposium 2007).", "limits": "There is no silicon channel, gate metal or fixed charge, and the layer was put at the interface by hand. The potentials have no explicit long-range electrostatics. PET-MAD's energies favour large dipoles more than r²SCAN's do, so it probably exaggerates differences between layers. The slab's free faces can set its gap. The melt's height is fixed by an assumed volume for each oxide, which the added thickness mostly repeats.", "note": "This is one small glass. Its step scatters from glass to glass by 0.6 to 1.2 V, depending on the layer, so only the mean of many is a prediction. A state's shares are as the DFT code divides it among the atoms, and another division would give other shares.", "zero_of_the_shifts": "The blank only adds HfO₂ to HfO₂, which should shift nothing, yet its vacuum step lies 0.26 ± 0.05 V from that of the stack with no layer, for an unknown cause. So the zero of these shifts is unsure by about that much, and those from the blank were mostly more negative than the measured ones.", "threshold_shift_of_all_cells_V": {"mean": -0.288, "standard_error": 0.073, "cells": 123, "mean_from_the_stack_with_no_layer": -0.022}, "r2SCAN": {"vacuum_step_hafnia_less_silica_eV": -1.231, "slab_gap_eV": 3.028, "highest_filled_state_shares": {"Si": 0.05, "O": 0.93, "Hf": 0.0, "Sn": 0.0, "Sr": 0.01}, "lowest_empty_state_shares": {"Si": 0.02, "O": 0.59, "Hf": 0.11, "Sn": 0.28, "Sr": 0.01}, "threshold_shift_V": -0.277, "largest_force_left_eV_per_angstrom": 0.1, "dopants": {"Sn": {"effective_coordination_number": 5.27, "oxygen_bond_angstrom": 2.05, "share_of_its_oxygens_on_Si": 0.29, "share_of_its_oxygens_on_Hf": 0.68}, "Sr": {"effective_coordination_number": 6.05, "oxygen_bond_angstrom": 2.649, "share_of_its_oxygens_on_Si": 0.57, "share_of_its_oxygens_on_Hf": 0.29}}, "Si_O_Si_bridges": 43, "oxygens_on_one_Si": 10, "O_O_bonds": 0}, "structure_from_the_learned_potentials": {"cell_angstrom": [10.5, 10.5, 29.0], "elements": "Si O O O O O O Si O Si O O Si O Si Si O O O O O O O Si O Si Si Si O Si O O Si O Si O O O Si Si O O O O O O Si Si O O O O O O Si Si O O O O O Si Si O O O O Si O Si O Si O Hf Hf O Hf Hf Hf O O Hf Hf O O Hf Hf O Hf O O O O O O O Hf O Hf Hf O O O Hf O O O O O O Hf O O Hf O O O Hf O O O Hf O O O Hf O Hf O O O O O O O Hf Hf O Hf Hf O O O O O O Sn Sn Sr O Sn O Sn O O O O O O O O O Sn O Sr Sn", "tags": "0001010101010001011001101010100111000001011010011110001100101100101111101222212122212212112121222111122122112211111112222221122111212121122121111111111111111111111111", "positions_angstrom": [[4.192, 7.309, 6.178], [10.113, 2.678, 6.854], [5.676, 0.878, 5.056], [4.26, 5.015, 11.969], [7.445, 2.252, 6.561], [2.293, 6.316, 10.789], [2.158, 2.069, 6.332], [4.18, 9.561, 11.181], [2.629, 6.923, 5.95], [0.997, 2.821, 12.26], [1.363, 6.406, 8.278], [2.324, 4.087, 15.485], [7.486, 5.762, 8.512], [6.693, 7.176, 8.399], [5.198, 10.013, 5.875], [8.374, 0.298, 9.697], [8.448, 8.192, 6.311], [7.741, 5.247, 10.009], [8.598, 7.443, 11.174], [10.499, 6.681, 5.911], [5.989, 3.708, 5.188], [3.638, 3.412, 9.909], [0.4, 8.085, 10.165], [3.377, 1.341, 7.128], [10.25, 8.623, 12.789], [1.363, 6.176, 6.65], [6.075, 10.234, 13.423], [5.959, 2.256, 5.938], [7.98, 9.733, 16.112], [1.162, 3.162, 7.014], [6.44, 9.789, 6.896], [8.504, 5.175, 12.489], [0.987, 6.598, 9.855], [9.343, 10.151, 10.841], [8.837, 1.728, 7.158], [5.156, 6.067, 5.818], [8.263, 9.516, 8.714], [6.666, 4.734, 7.558], [5.213, 7.354, 9.016], [1.028, 3.231, 15.132], [4.788, 8.552, 5.272], [5.864, 3.167, 10.903], [5.036, 5.752, 9.664], [4.737, 2.256, 7.038], [6.999, 0.75, 10.357], [1.644, 3.34, 8.569], [6.424, 5.077, 5.964], [5.863, 1.535, 11.163], [4.523, 0.662, 10.813], [9.891, 2.833, 12.107], [1.27, 2.26, 13.812], [8.926, 6.031, 7.829], [8.643, 1.626, 8.766], [3.774, 10.405, 6.544], [4.759, 4.365, 10.532], [8.867, 5.809, 11.058], [4.245, 7.67, 7.775], [7.83, 5.786, 5.463], [4.958, 8.49, 10.14], [1.404, 4.589, 6.327], [0.035, 9.821, 15.195], [9.782, 8.618, 11.227], [8.938, 6.659, 6.318], [8.978, 0.225, 6.546], [1.697, 4.284, 12.313], [2.813, 1.052, 8.625], [10.332, 5.569, 10.404], [2.445, 2.367, 9.593], [1.663, 2.023, 10.985], [2.69, 5.547, 12.174], [4.991, 9.31, 12.63], [8.029, 9.513, 7.104], [4.516, 9.622, 20.368], [9.676, 1.607, 23.518], [4.428, 9.44, 22.417], [0.929, 8.001, 23.941], [6.177, 1.605, 23.518], [7.894, 8.673, 18.285], [9.676, 6.856, 23.516], [4.873, 5.577, 15.295], [2.678, 8.324, 22.124], [7.926, 9.443, 22.42], [2.677, 6.853, 23.514], [4.491, 4.414, 20.287], [0.924, 5.561, 23.883], [0.927, 4.19, 22.415], [0.819, 3.162, 18.63], [7.922, 5.563, 23.89], [2.678, 10.413, 19.744], [0.876, 9.605, 20.356], [7.928, 2.755, 23.944], [6.138, 10.122, 18.001], [6.177, 3.076, 22.128], [2.952, 9.356, 18.161], [7.928, 8.004, 23.944], [4.426, 8.002, 23.942], [7.925, 4.193, 22.418], [7.969, 4.508, 16.587], [9.907, 0.398, 19.803], [5.971, 0.452, 19.857], [1.259, 1.297, 19.189], [2.677, 3.073, 22.123], [4.425, 2.752, 23.942], [4.15, 7.909, 17.695], [7.922, 0.314, 23.892], [9.665, 0.354, 21.933], [4.266, 6.926, 19.744], [2.693, 6.469, 13.492], [0.929, 2.752, 23.942], [2.672, 0.349, 21.932], [2.607, 5.659, 19.674], [7.891, 9.961, 20.086], [7.895, 7.27, 19.973], [4.613, 3.178, 18.695], [4.11, 1.401, 19.393], [0.942, 6.733, 19.746], [5.461, 0.03, 14.9], [0.927, 9.44, 22.416], [9.676, 8.328, 22.129], [6.172, 0.353, 21.932], [0.924, 0.311, 23.885], [4.427, 4.191, 22.415], [2.673, 5.599, 21.931], [9.546, 10.099, 18.05], [9.46, 2.311, 19.267], [6.177, 6.853, 23.517], [6.171, 5.602, 21.93], [6.113, 6.1, 19.736], [3.624, 7.919, 15.762], [6.18, 7.507, 18.089], [4.427, 0.31, 23.888], [8.772, 1.627, 14.627], [6.178, 8.326, 22.129], [6.501, 2.328, 19.349], [9.664, 5.603, 21.931], [7.991, 3.465, 18.42], [9.64, 0.774, 16.228], [9.676, 3.077, 22.129], [2.677, 1.604, 23.515], [9.607, 5.914, 16.255], [4.426, 5.56, 23.887], [3.045, 6.225, 17.675], [7.97, 4.677, 20.116], [1.022, 4.2, 20.311], [0.872, 6.544, 15.799], [10.182, 4.179, 14.856], [2.818, 6.043, 15.567], [8.997, 8.833, 14.419], [6.366, 6.4, 13.332], [0.586, 2.314, 16.473], [9.582, 6.104, 19.771], [7.378, 9.27, 13.371], [8.709, 3.39, 13.618], [5.348, 2.517, 16.7], [8.495, 6.985, 14.939], [9.914, 4.662, 18.139], [6.016, 4.68, 18.181], [8.004, 1.79, 17.141], [6.856, 3.957, 14.092], [9.163, 7.183, 17.789], [2.679, 9.308, 11.514], [2.715, 3.818, 18.406], [6.11, 4.234, 15.929], [6.226, 1.212, 12.727], [2.129, 8.945, 13.806], [6.493, 0.748, 16.384]]}, "structure_after_r2SCAN": {"cell_angstrom": [10.5, 10.5, 29.0], "elements": "Si O O O O O O Si O Si O O Si O Si Si O O O O O O O Si O Si Si Si O Si O O Si O Si O O O Si Si O O O O O O Si Si O O O O O O Si Si O O O O O Si Si O O O O Si O Si O Si O Hf Hf O Hf Hf Hf O O Hf Hf O O Hf Hf O Hf O O O O O O O Hf O Hf Hf O O O Hf O O O O O O Hf O O Hf O O O Hf O O O Hf O O O Hf O Hf O O O O O O O Hf Hf O Hf Hf O O O O O O Sn Sn Sr O Sn O Sn O O O O O O O O O Sn O Sr Sn", "tags": "0001010101010001011001101010100111000001011010011110001100101100101111101222212122212212112121222111122122112211111112222221122111212121122121111111111111111111111111", "positions_angstrom": [[4.192, 7.309, 6.178], [10.113, 2.678, 6.854], [5.676, 0.878, 5.056], [4.348, 4.984, 11.894], [7.445, 2.252, 6.561], [2.436, 6.399, 10.696], [2.158, 2.069, 6.332], [4.296, 9.637, 11.134], [2.629, 6.923, 5.95], [1.113, 2.967, 12.218], [1.363, 6.406, 8.278], [2.587, 4.435, 15.338], [7.486, 5.762, 8.512], [6.693, 7.176, 8.399], [5.198, 10.013, 5.875], [8.437, 0.3, 9.684], [8.448, 8.192, 6.311], [7.796, 5.319, 10.029], [8.7, 7.575, 11.057], [10.499, 6.681, 5.911], [5.989, 3.708, 5.188], [3.706, 3.415, 9.821], [0.538, 8.166, 10.087], [3.377, 1.341, 7.128], [10.399, 8.701, 12.677], [1.363, 6.176, 6.65], [6.196, 10.404, 13.38], [5.959, 2.256, 5.938], [8.387, 10.024, 15.976], [1.162, 3.162, 7.014], [6.44, 9.789, 6.896], [8.694, 5.396, 12.467], [1.088, 6.663, 9.834], [9.521, 10.237, 10.746], [8.837, 1.728, 7.158], [5.156, 6.067, 5.818], [8.263, 9.516, 8.714], [6.666, 4.734, 7.558], [5.213, 7.354, 9.016], [1.32, 3.545, 14.987], [4.788, 8.552, 5.272], [5.972, 3.2, 10.748], [5.063, 5.758, 9.607], [4.737, 2.256, 7.038], [7.128, 0.721, 10.469], [1.644, 3.34, 8.569], [6.424, 5.077, 5.964], [5.953, 1.598, 11.1], [4.642, 0.711, 10.698], [10.003, 2.93, 12.133], [1.494, 2.46, 13.759], [8.926, 6.031, 7.829], [8.643, 1.626, 8.766], [3.774, 10.405, 6.544], [4.825, 4.362, 10.454], [8.968, 5.939, 10.993], [4.245, 7.67, 7.775], [7.83, 5.786, 5.463], [5.045, 8.486, 10.162], [1.404, 4.589, 6.327], [0.277, 10.215, 14.854], [9.924, 8.705, 11.129], [8.938, 6.659, 6.318], [8.978, 0.225, 6.546], [1.763, 4.454, 12.24], [2.813, 1.052, 8.625], [10.429, 5.654, 10.38], [2.49, 2.386, 9.568], [1.752, 2.102, 10.991], [2.844, 5.644, 12.08], [5.111, 9.45, 12.606], [8.029, 9.513, 7.104], [5.02, 10.095, 20.106], [10.177, 2.124, 23.255], [4.93, 9.958, 22.154], [1.431, 8.518, 23.678], [6.678, 2.122, 23.256], [8.3, 9.125, 18.038], [10.177, 7.374, 23.254], [5.183, 5.984, 15.142], [3.179, 8.841, 21.862], [8.427, 9.96, 22.157], [3.179, 7.37, 23.251], [4.978, 4.934, 20.031], [1.425, 6.078, 23.621], [1.428, 4.707, 22.152], [1.3, 3.604, 18.404], [8.423, 6.08, 23.628], [3.182, 10.863, 19.476], [1.381, 10.075, 20.099], [8.429, 3.272, 23.681], [6.64, 10.618, 17.759], [6.679, 3.593, 21.866], [3.46, 9.856, 17.856], [8.43, 8.522, 23.682], [4.928, 8.519, 23.68], [8.427, 4.71, 22.155], [8.374, 4.797, 16.334], [10.406, 0.849, 19.561], [6.461, 0.931, 19.586], [1.754, 1.746, 18.93], [3.178, 3.59, 21.86], [4.926, 3.269, 23.68], [4.578, 8.362, 17.364], [8.424, 0.831, 23.63], [10.166, 0.871, 21.67], [4.702, 7.421, 19.419], [2.956, 6.651, 13.32], [1.431, 3.269, 23.679], [3.174, 0.866, 21.669], [3.048, 6.141, 19.414], [8.395, 10.437, 19.824], [8.322, 7.749, 19.722], [5.067, 3.629, 18.492], [4.584, 1.866, 19.18], [1.365, 7.202, 19.473], [5.786, 0.209, 14.917], [1.429, 9.957, 22.153], [10.177, 8.845, 21.866], [6.674, 0.87, 21.67], [1.425, 0.828, 23.623], [4.928, 4.708, 22.153], [3.175, 6.116, 21.668], [10.109, 10.462, 17.809], [9.973, 2.783, 19.117], [6.679, 7.371, 23.254], [6.672, 6.119, 21.668], [6.541, 6.582, 19.466], [3.923, 8.287, 15.478], [6.614, 7.959, 17.793], [4.929, 0.828, 23.625], [8.647, 1.866, 14.633], [6.679, 8.844, 21.866], [6.951, 2.847, 19.179], [10.166, 6.12, 21.669], [8.472, 3.837, 18.209], [10.058, 1.063, 16.101], [10.178, 3.595, 21.866], [3.178, 2.121, 23.253], [9.961, 6.268, 16.022], [4.928, 6.077, 23.624], [3.391, 6.703, 17.428], [8.451, 5.155, 19.844], [1.513, 4.682, 20.053], [1.184, 6.966, 15.478], [10.451, 4.441, 14.691], [3.13, 6.39, 15.381], [9.203, 9.127, 14.264], [6.568, 6.798, 13.157], [0.914, 2.638, 16.328], [10.01, 6.576, 19.484], [7.537, 9.488, 13.246], [8.858, 3.654, 13.589], [5.814, 2.912, 16.534], [8.722, 7.279, 14.792], [10.38, 5.081, 17.862], [6.435, 5.158, 17.913], [8.501, 2.074, 17.125], [7.003, 4.223, 13.958], [9.565, 7.576, 17.54], [2.788, 9.421, 11.428], [3.19, 4.29, 18.168], [6.452, 4.689, 15.798], [6.213, 1.389, 12.694], [2.267, 9.114, 13.695], [7.01, 1.229, 16.063]]}, "run_times": ["melt and quench of 2 cells with the learned potential PET-MAD, 64 runs (166 atoms): 2,169 to 5,450 s each on 4 vCPUs (AMD EPYC, Intel Xeon).", "r²SCAN relaxation, 127 runs (166 atoms): 110 to 1,096 s each on 16 vCPUs (AMD EPYC, Intel Xeon).", "HSE06 single point, 4 runs (166 atoms): 696 to 1,161 s each on 16 vCPUs (Intel Xeon)."]}